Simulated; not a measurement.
{"formula": "KCrP2Se4S3", "space_group": "C2", "property": "refractive index and optical absorption", "method": {"name": "r²SCAN+rVV10 by independent particles, moved to HSE06's gap, without excitons, local fields, phonons or spin–orbit coupling", "program": "dft", "known_error": "We have no test on magnets, and in our tests on 54 other crystals with direct gaps over 1.2 eV, it missed the refractive index measured below the gap by 3% on average."}, "notes": ["In a magnet one shift for all transitions is crude, and those within an ion's own shell, which colour many such crystals, are missing.", "HSE06 can open a false gap in a magnetic chalcogenide, pnictide or intermetallic compound of V, Cr, Fe, Co or Ni that is really a metal, or make a real gap far too wide: in one of our tests three times the measured one.", "The onsets share the error of HSE06's gap. In our tests on 44 magnetic insulators of 3d metals, HSE06 missed the measured gap, mostly an edge of absorption, by 0.7 eV on average, and was usually too wide.", "The remaining notes are on the crystal's structure and ground state.", "Without a U, the gap in r²SCAN+rVV10 of a compound with moments on an open d shell can be several times too narrow.", "r²SCAN+rVV10 can choose the wrong magnetic order, or give one to a crystal that really has none."], "caution": "The crystal's structure or ground state is in some doubt; see the notes after the results.", "structure": {"cell": {"a": 8.712, "b": 9.998, "c": 6.431, "beta": 100.06}, "sites": [["K", "2a", 0, 0, 0], ["Cr", "2b", 0, 0.4725, 0.5], ["P", "4c", 0.2032, 0.8225, 0.5773], ["Se", "4c", 0.1521, 0.6453, 0.7495], ["Se", "4c", 0.1864, 0.2985, 0.6995], ["S", "2b", 0, 0.947, 0.5], ["S", "4c", 0.1576, 0.4499, 0.2303]], "relaxed_in": "r²SCAN+rVV10", "starting_structure": "a calculated one from the Open Quantum Materials Database"}, "values": {"refractive_index_at_long_wavelengths": 2.45, "electronic_permittivity": 5.98, "refractive_index_at_589_nm": 2.65, "refractive_index_at_589_nm_by_polarisation": {"nearly perpendicular to the ab plane": 2.51, "at 3° from a": 2.72, "along b": 2.73}, "birefringence_at_long_wavelengths": 0.149, "birefringence_at_589_nm": 0.221, "abbe_number": null, "onset_of_direct_absorption_at_1_per_μm_eV": 2.68, "onset_above_band_gap_eV": 0.06, "onset_of_direct_absorption_at_10_per_μm_eV": 2.96, "direct_absorption_at_589_nm_per_μm": 0, "efficiency_of_an_ideal_solar_cell_0.5_μm_thick_by_direct_absorption_percent": 8.9}, "ground_state": {"method": "r²SCAN+rVV10", "program": "dft", "energy_above_hull_meV_per_atom": 4, "magnetic_order": "antiferromagnetic"}, "notes_on_the_results": {"notes": ["Every transition is moved up by 0.71 eV, which makes the least direct gap 2.66 eV, as in HSE06. The band gap in HSE06 is 2.62 eV, and without phonons nothing is absorbed between the two.", "The transition across r²SCAN+rVV10's least direct gap is weak: its Kane energy 2|p|²/m is 0.13 eV, as a mean over polarisations. The first transition at that point whose mean Kane energy is 1 eV or more lies 1.05 eV higher.", "Some polarisation reaches 1 per μm at 2.66 eV, and at 2.78 eV all of them do, a spread of 0.12 eV. The first polarisation lies along b and the last at 13° from c, 90° apart.", "Up to 10 eV, the mean ε₂, smoothed by 0.1 eV, has peaks of 6.6 at 4.7 eV and 5.8 at 9.3 eV.", "The mean index rises by 0.2457 from 656 to 486 nm, for an Abbe number of 6.7, which doesn't count, since the crystal absorbs at or near those wavelengths.", "Sunlight (AM1.5G) offers 4.8 mA/cm² above the band gap of 2.62 eV, of which a film 500 nm thick on a mirror, with no reflection at its front, absorbs 4.2. With only the radiative loss of a perfect absorber with that gap, a film's efficiency would be 8.9%.", "The remaining notes are on the crystal's structure and ground state.", "The crystal's relaxation moved far from the starting structure."]}, "run_times": {"this_property": ["HSE06 single point with band energies (22 atoms, 20 k-points, bands at 7 k-points, spin-polarised): 75 s on 32 vCPUs (Intel Xeon).", "r²SCAN+rVV10 single point with independent-particle optics (22 atoms, 80 k-points, 40-point k-mesh for the optics, 226 bands, k·p interpolation between the k-points, spin-polarised): 4.0 min on 16 vCPUs (Intel Xeon).", "r²SCAN+rVV10 single point with independent-particle optics (22 atoms, 80 k-points, 1 k-point for the optics, 49 empty bands, spin-polarised): 3.1 min on 16 vCPUs (Intel Xeon).", "Together these used 2.5 vCPU-hours."]}}